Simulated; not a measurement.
{"formula": "Y8InSn5", "space_group": "I-4", "property": "Mössbauer parameters", "of": {"nucleus": "119Sn"}, "method": {"name": "r²SCAN", "program": "dft", "known_error": "In our tests its isomer shifts missed 27 measured ones by 0.12 mm/s on average, and its splittings were typically a quarter off, and too large for tin(II)."}, "notes": ["The parameters are for atoms at rest. Velocities are for the γ ray of 23.87 keV. The splitting has the sign of eQVzz, for the excited level's tabulated quadrupole moment Q of −132 mb (Stone, IAEA, INDC(NDS)-0833, 2021). A site's number counts its element's sites in the structure's order.", "The isomer shift is against CaSnO₃ or SnO₂, from the density at the nucleus by a straight line that is fitted to the measured shifts of 27 sites. How well it ranks similar crystals hasn't been tested.", "Spin–orbit coupling is left out, which can move the gradients at and beside In and Sn. In our tests it moved some heavy elements' by next to nothing, and Bi's in Bi₂Se₃ by over half."], "values": {"sites": {"Sn1": {"isomer_shift_mm_per_s": 1.82, "quadrupole_splitting_mm_per_s": -0.56, "Vzz_1e21_V_per_m2": 6.78, "asymmetry": 0, "Vzz_axis": "along c"}, "Sn2": {"isomer_shift_mm_per_s": 1.83, "quadrupole_splitting_mm_per_s": -0.6, "Vzz_1e21_V_per_m2": 7.22, "asymmetry": 0.24, "Vzz_axis": "at 76° to its shortest bond (to Y)"}}, "mean_isomer_shift_mm_per_s": 1.83}, "structure": {"cell": {"a": 9.305, "c": 9.311}, "sites": [["Y", "8g", 0.0696, 0.321, 0.9459], ["Y", "8g", 0.0708, 0.1807, 0.3057], ["In", "2a", 0, 0, 0], ["Sn", "2c", 0, 0.5, 0.25], ["Sn", "8g", 0.1255, 0.2498, 0.6257]], "relaxed_in": "r²SCAN", "starting_structure": "a calculated one from the Alexandria database"}, "ground_state": {"method": "r²SCAN", "program": "dft", "energy_above_hull_meV_per_atom": 39, "magnetic_order": "none"}, "notes_on_the_results": {"notes": ["By Löwdin's projections, Sn1's valence shell holds 1.37 s and 3.35 p electrons, of which the p orbital along the axis of Vzz holds 1.10 electrons, and the two across it 1.13 each on average; Sn2's valence shell holds 1.38 s and 3.33 p electrons, of which the p orbital along the axis of Vzz holds 1.08 electrons, and the two across it 1.12 each on average. These counts move charge from anions to cations, so they compare only between sites with like neighbours, and to about 0.03 electron. In our tests an imbalance of under 0.2 electron followed the gradient poorly. In a few test crystals an s electron was worth about +3.6 mm/s of shift, and a p electron −0.4."]}, "run_times": {"this_property": ["r²SCAN single point with electric field gradients, 2 runs (14 atoms): 9 s (6×6×6 k-mesh) and 20 s (500 k-points) on 16 vCPUs (AMD EPYC).", "r²SCAN single point (14 atoms, 6×6×6 k-mesh): 19 s on 16 vCPUs (AMD EPYC).", "Together these used 13 vCPU-minutes."]}}